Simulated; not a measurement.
{"formula": "BaLa2Co3O9", "space_group": "Cm", "property": "relaxed structure and formation energy", "method": {"name": "r²SCAN+U (U = 2.3 eV on Co)", "program": "dft", "known_error": "On oxides and halides with a U in our tests, it missed measured formation enthalpies by 0.03 eV per atom and volumes by 1% on average. Its competing phases and elements may have used any of our builds. Put on one zero, their energies agreed within 0.13 meV per atom in nine of ten, but about one magnetic run in fifty ended in another state."}, "notes": ["DFT took every step of the relaxation. No distortion of lower symmetry was looked for, except any that an order of spins or orbitals brings, so the crystal may be unstable against one.", "The hull is built from a list of measured and predicted phases of these elements, in the same method. Most of those were relaxed by a learned potential and then loosely by DFT, which in a few left the potential's cell as it was.", "The energies of the metals with a U, and of O₂, F₂ and Cl₂, each have a shift that is fitted to measured formation enthalpies.", "The states at the Fermi level are averaged over about 0.1 eV.", "A label such as Ba1 counts that element's sites, in the structure's order.", "The formation energy is relative to bcc Ba, double hcp La, Co's fitted energy and O₂'s fitted energy.", "r²SCAN+U can choose the wrong magnetic order, or give one to a crystal that really has none."], "caution": "Some of these results are doubtful; see the notes after them.", "structure": {"cell": {"a": 9.522, "b": 5.529, "c": 13.389, "beta": 90.98}, "sites": [["Ba", "2a", 0, 0, 0], ["Ba", "2a", 0.0063, 0, 0.5019], ["La", "2a", 0.3367, 0, 0.6709], ["La", "2a", 0.3349, 0, 0.169], ["La", "2a", 0.6636, 0, 0.8331], ["La", "2a", 0.6781, 0, 0.3336], ["Co", "2a", 0.0081, 0, 0.2514], ["Co", "2a", 0.3336, 0, 0.9184], ["Co", "2a", 0.3382, 0, 0.4186], ["Co", "2a", 0.6681, 0, 0.5832], ["Co", "2a", 0.6698, 0, 0.0839], ["Co", "2a", 0.9995, 0, 0.7515], ["O", "2a", 0.1644, 0, 0.3407], ["O", "2a", 0.1821, 0, 0.8216], ["O", "2a", 0.4855, 0, 0.0144], ["O", "2a", 0.5232, 0, 0.4883], ["O", "2a", 0.8159, 0, 0.6788], ["O", "2a", 0.8511, 0, 0.168], ["O", "4b", 0.0723, 0.2594, 0.6698], ["O", "4b", 0.1088, 0.2566, 0.1778], ["O", "4b", 0.2423, 0.2534, -0.0047], ["O", "4b", 0.2691, 0.2381, 0.5059], ["O", "4b", 0.4253, 0.2392, 0.8333], ["O", "4b", 0.4031, 0.2359, 0.3283]], "relaxed_in": "r²SCAN+U (U = 2.3 eV on Co)", "before_relaxation": {"source": "a calculated one from the Materials Project", "space_group": "Cm", "cell": {"a": 9.63, "b": 5.552, "c": 13.479, "beta": 90.07}, "sites": [["Ba", "2a", 0, 0, 0], ["Ba", "2a", 0.0013, 0, 0.4989], ["La", "2a", 0.3281, 0, 0.6717], ["La", "2a", 0.3338, 0, 0.1677], ["La", "2a", 0.6619, 0, 0.8309], ["La", "2a", 0.6677, 0, 0.3271], ["Co", "2a", 0.0015, 0, 0.248], ["Co", "2a", 0.3315, 0, 0.9175], ["Co", "2a", 0.3343, 0, 0.4155], ["Co", "2a", 0.6648, 0, 0.5827], ["Co", "2a", 0.6674, 0, 0.0827], ["Co", "2a", 0.9985, 0, 0.7496], ["O", "2a", 0.1708, 0, 0.3238], ["O", "2a", 0.1713, 0, 0.8268], ["O", "2a", 0.5056, 0, 0.0005], ["O", "2a", 0.5123, 0, 0.4973], ["O", "2a", 0.8222, 0, 0.6688], ["O", "2a", 0.8286, 0, 0.1732], ["O", "4b", 0.086, 0.2572, 0.673], ["O", "4b", 0.0888, 0.2607, 0.1716], ["O", "4b", 0.2509, 0.2494, 0.0011], ["O", "4b", 0.2556, 0.24, 0.4963], ["O", "4b", 0.4117, 0.2377, 0.8265], ["O", "4b", 0.4146, 0.2364, 0.3265]]}}, "values": {"formation_energy_eV_per_atom": -2.3, "energy_above_hull_meV_per_atom": 50, "band_gap_eV": 0.0, "states_at_fermi_level_per_eV_per_atom": 0.07, "unenhanced_sommerfeld_coefficient_mJ_per_K2_per_mol_of_atoms": 0.17, "density_g_per_cm3": 6.94, "volume_Å3_per_atom": 11.75, "magnetic_order": "antiferromagnetic", "kind_of_order_is_decided_in_this_method": false, "net_moment_μB_per_formula_unit": 0.0, "dimensions_of_bonding": 3, "is_polar": true, "nearest_neighbours_Å": {"Co–O": 1.85, "La–O": 2.52, "Ba–O": 2.65}, "neighbours": {"Ba1 and Ba2": "12 O at 2.65 to 3.01 Å [BaO₁₂ cuboctahedron]", "La1, La2, La3 and La4": "12 O at 2.52 to 3.05 Å [LaO₁₂ cuboctahedron]", "Co1, Co4, Co5 and Co6": "6 O at 1.85 to 2.06 Å [CoO₆ octahedron, uneven bonds, angles 84 to 95°]", "Co2": "6 O (2 at 1.92, 2 at 1.95 and 2 at 1.96 Å) [CoO₆ octahedron, angles 85 to 93°]", "Co3": "6 O (4 at 1.89, 1 at 1.94 and 1 at 1.98 Å) [CoO₆ octahedron]", "O1, O6, O7 and O11": "2 Co at 1.85 to 2.04 Å (173 to 176° apart), 1 Ba at 2.65 to 2.74 Å and 3 La at 2.61 to 2.90 Å", "O2 and O5": "2 Co at 1.89 to 1.99 Å (166 to 167° apart), 3 La at 2.52 to 2.77 Å and 1 Ba at 2.98 to 3.01 Å", "O3 and O4": "2 Co at 1.86 to 1.98 Å (165 to 166° apart), 2 La (1 at 2.54 to 2.56 and 1 at 2.98 to 3.05 Å) and 2 Ba at 2.77 to 2.78 Å", "O8 and O12": "2 Co at 1.89 to 2.06 Å (166 to 168° apart), 3 La (2 at 2.56 to 2.59 and 1 at 2.93 to 2.94 Å) and 1 Ba at 2.90 to 2.94 Å", "O9 and O10": "2 Co at 1.89 to 2.03 Å (171 to 173° apart), 2 La at 2.64 to 2.85 Å and 2 Ba at 2.68 to 2.83 Å"}, "shortest_distances_of_other_pairs_Å": {"La–Co": 3.31, "Ba–Co": 3.33, "La–La": 3.77, "Co–Co": 3.81, "Ba–La": 3.82}, "lowest_mixture_of_other_formulas": [{"formula": "LaCoO3", "space_group": "R-3c", "share_of_atoms": 0.667, "formation_energy_eV_per_atom": -2.546, "structure_is_from": "the Materials Project"}, {"formula": "BaCoO3", "space_group": "P6_3/mmc", "share_of_atoms": 0.333, "formation_energy_eV_per_atom": -1.956, "structure_is_from": "the Materials Project"}], "energy_above_that_mixture_meV_per_atom": 50, "lower_form_from_a_second_start": {"space_group": "P1", "cell": {"a": 5.515, "b": 5.519, "c": 13.354, "alpha": 89.75, "beta": 89.85, "gamma": 60.12}, "sites": [["Ba", "1a", 0, 0, 0], ["Ba", "1a", 0.0068, 0.9919, 0.5], ["La", "1a", 0.3259, 0.3383, 0.1672], ["La", "1a", 0.3438, 0.3185, 0.6668], ["La", "1a", 0.6621, 0.6661, 0.3314], ["La", "1a", 0.6725, 0.6569, 0.8315], ["Co", "1a", 0.0046, 0.9902, 0.749], ["Co", "1a", 0.3335, 0.3285, 0.4171], ["Co", "1a", 0.3354, 0.3281, 0.9169], ["Co", "1a", 0.6663, 0.667, 0.0832], ["Co", "1a", 0.6743, 0.6571, 0.5834], ["Co", "1a", 0.9955, 0.9987, 0.2491], ["O", "1a", 0.0019, 0.5165, 0.0035], ["O", "1a", 0.0184, 0.4718, 0.4952], ["O", "1a", 0.1242, 0.6542, 0.3238], ["O", "1a", 0.126, 0.2039, 0.8272], ["O", "1a", 0.21, 0.118, 0.3265], ["O", "1a", 0.2141, 0.64, 0.8304], ["O", "1a", 0.3417, 0.785, 0.1702], ["O", "1a", 0.3514, 0.8573, 0.6755], ["O", "1a", 0.4805, 0.0138, 0.996], ["O", "1a", 0.4942, 0.5127, 0.5002], ["O", "1a", 0.5233, 0.4911, 0.9979], ["O", "1a", 0.5243, 0.9906, 0.502], ["O", "1a", 0.6445, 0.2093, 0.3309], ["O", "1a", 0.6598, 0.1191, 0.8233], ["O", "1a", 0.7759, 0.8779, 0.1718], ["O", "1a", 0.7946, 0.3336, 0.6702], ["O", "1a", 0.8648, 0.3429, 0.1747], ["O", "1a", 0.8842, 0.7704, 0.6704]]}}, "notes_on_the_results": {"notes": ["A second start reached a lower form with another magnetic state, so the kind of order isn't decided.", "Through its 12 O, each Ba shares faces with 6 La and 8 Co, and corners with 6 Ba and 6 La. Through its 12 O, each La shares faces with 3 Ba, 3 La and 8 Co, and corners with 3 Ba and 9 La. Through their 6 O, Co1 and Co6 each share faces with 2 Ba and 6 La, and corners with 6 Co (Co–O–Co 166 to 176°). Through their 6 O, Co2 to Co5 each share faces with 3 Ba and 5 La, and corners with 6 Co (Co–O–Co 165 to 176°).", "Started from a learned potential's guess instead, DFT relaxes the crystal into another form, with space group Cc and 11.75 Å³ per atom, which is 5 meV per atom lower. That form is ferromagnetic, with moments of up to 2.67 μB within atomic spheres.", "That form is given in the lower symmetry that it has within 0.03 Å.", "Neighbours in that form: Ba1 and Ba2 have 12 O at 2.66 to 2.88 Å [BaO₁₂ cuboctahedron]. La1, La2, La3 and La4 have 12 O at 2.50 to 3.03 Å [LaO₁₂ cuboctahedron]. Co1, Co2, Co3, Co4, Co5 and Co6 have 6 O at 1.83 to 2.02 Å [CoO₆ octahedron, uneven bonds, angles 84 to 95°]. O1, O2, O9, O10, O11 and O12 have 2 Co at 1.83 to 2.02 Å (173 to 176° apart), 2 Ba at 2.66 to 2.86 Å and 2 La at 2.68 to 2.81 Å. O3, O4, O5, O7, O8, O14, O15, O16, O17 and O18 have 2 Co at 1.92 to 2.02 Å (163 to 166° apart), 3 La (2 at 2.50 to 2.68 and 1 at 2.99 to 3.03 Å) and 1 Ba at 2.80 to 2.88 Å. O6 and O13 have 2 Co at 1.89 to 2.01 Å (168° apart), 3 La at 2.57 to 2.95 Å and 1 Ba at 2.85 to 2.86 Å. The shortest La–Co distance is 3.31 Å, Ba–Co 3.32 Å, La–La 3.85 Å, Co–Co 3.85 Å and Ba–La 3.86 Å.", "The other values and the later notes are of the crystal, and not of that form.", "Another structure of this formula, one from the Materials Project in space group C2/m, lies 7 meV per atom below the crystal. That structure has a formation energy of −2.306 eV per atom and 11.7 Å³ per atom, and is listed with 15 atoms in its primitive cell. On its own mesh of k-points, that structure's gap is 0.9 eV in r²SCAN+U (a full calculation may find another magnetic order, and a gap that differs by about 1 eV).", "The magnetic order is undecided, since the lowest states are too close to rank with confidence.", "Occupations of the d shells' natural orbitals, out of 1 for each spin, with U = 2.3 eV on Co: Co1, majority 1.00 × 3, 0.97, 0.95 and minority 0.99, 0.41, 0.25, 0.19, 0.17; Co2, majority 1.00 × 3, 0.78, 0.75 and minority 0.99 × 2, 0.25, 0.22, 0.13; Co3, majority 1.00 × 3, 0.67, 0.66 and minority 0.99 × 2, 0.39, 0.23, 0.18; Co4, majority 1.00 × 3, 0.96, 0.94 and minority 0.99, 0.38, 0.24, 0.21 × 2. Other sites are left out.", "The electrons with a U may settle in several states, and this is the lowest that a search found in this cell.", "The crystal comes out as a metal with its U, which suits insulators: a U favours moments, and an order of charges or orbitals that would open a gap can be missed."]}, "run_times": {"relaxation_and_ground_state": ["The learned potential PET-OMat, first guess at the structure, which DFT may not use (30 atoms): 12 s on 4 vCPUs (AMD EPYC).", "r²SCAN+U single point, 145 runs: from 14 s (60 atoms, 12 k-points, spin-polarised, light settings) to 14 min (60 atoms, 144 k-points, spin-polarised) on 16 vCPUs, summing to 4.6 h.", "r²SCAN+U search for the lowest filling of the orbitals, 4 runs (30 atoms, 9 k-points, spin-polarised, light settings): 8.8 to 28 min each on 4 vCPUs (Intel Xeon), summing to 79 min.", "r²SCAN+U search for the lowest filling of the orbitals (60 atoms, 9 k-points, spin-polarised, light settings): 3.8 min on 16 vCPUs (Intel Xeon).", "r²SCAN+U single point, 4 runs (spin-polarised): from 2.0 min (30 atoms, 32 k-points) to 35 min (60 atoms, 27 k-points, light settings) on 16 vCPUs (Intel Xeon), summing to 48 min.", "r²SCAN+U relaxation, 22 runs (spin-polarised): from 2.9 min (30 atoms, 50 k-points, 7 steps) to 31 min (30 atoms, 140 k-points, 20 steps) on 16 vCPUs, summing to 4.1 h.", "r²SCAN+U relaxation, with its SCF unconverged (30 atoms, 120 k-points, spin-polarised): 15 min on 16 vCPUs (Intel Xeon).", "r²SCAN+U relaxation (30 atoms, 120 k-points, spin-polarised, 11 steps): 58 min on 32 vCPUs (Intel Xeon).", "r²SCAN+U single point with band energies (60 atoms, 144 k-points, bands at 86 k-points, spin-polarised): 10 min on 16 vCPUs (Intel Xeon).", "Together these used 196 vCPU-hours."]}}